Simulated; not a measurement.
{"step": "In• + H₂O → In–OH + H", "site": "a dangling bond on In, backed by two P and one O", "place": "0.5 Å into the InP from interface 1, the upper cation-terminated (001) face of InP under Al₂O₃", "stack": "Al₂O₃ on In-terminated InP(001)", "series": ["a molecule that passivates one dangling bond and frees an H atom (at H114, a dangling bond on In, backed by two P and one O) in a stack of Al₂O₃ on In-terminated InP(001), by the molecule", "the step X• + H₂O → X–OH + H (X is the site's own atom), at the dangling bonds in a stack of Al₂O₃ on In-terminated InP(001)"], "model": "The clean cell has 262 atoms and is 11.8 × 11.8 Å in the plane. It repeats 19 Å of InP and 13 Å of amorphous Al₂O₃, with no vacuum. The cell is a periodic stack of 19 Å of InP(001), at its own r²SCAN lattice in the plane, and 13 Å of amorphous Al₂O₃, of about 3.2 g/cm³. The channel's two faces have 34 In–O and 2 In–H bonds. The film has just enough oxygen to close every shell. The learned potentials NEP89 and PET-MAD melted the film and cooled it over about 140 ps, with restraints that kept the faces' chosen bonds, the layers and a small dipole, and kept it from crystallising. It was chosen from several such quenches for a clean gap and a weak field in the channel, in r²SCAN, as Al₂O₃ on cation-terminated In₀.₅Ga₀.₅As(001), whose elements were then changed. r²SCAN made and undid 12 defects in it, to let it settle, and relaxed its atoms and its period. A real interface has many local structures, and this is only one model. The disorder of so small a cell leaves a built-in field of about 0.5 V/nm in the film, in HSE06, which shifts its levels with depth.", "method": "Plane-wave PAW DFT in our DFT code, with waves that fade out about a cutoff of 510 eV and end at 561, the one k-point (¼, ¼, ¼) and 0.01 eV of Gaussian smearing. A model of springs sketched routes for this step, with its possible partners and the sides from which they meet. A learned potential followed those, and proposed 4 routes. The meta-GGA r²SCAN took a single point at each one's top, and relaxed the ends of each, with all atoms free in a fixed lattice. It ran a climbing-image nudged elastic band of five inner images on 2 of them, and the one with about the lowest top is given, with a preference for the named bonds and for low ends. The screened hybrid HSE06 then relaxed that route's ends and band again. The values in the double range-separated hybrid HISS and the long-range corrected hybrid LC-ωPBE are single points on HSE06's structures. The values in r²SCAN+rVV10 and the GGA RPBE are single points on r²SCAN's structures. The periodic images of each stage's fitted dipole are removed by this study's own model of layered dielectrics. Every functional's start, top and end were solved with a search for lower electronic states. This is one step at one site of one model, and another mechanism can be lower. The energies have no vibrations, tunnelling or temperature.", "known_errors": "Against 10 measured activation energies of H₂'s reaction with dangling bonds and of the H's loss, with zero-point terms, HSE06 was 0.35 eV off on average (16% of their size). That missed our marks, but beat predicting no change between like cases. The others' mean misses were: HISS 0.36 eV (17%), r²SCAN 0.39 eV (18%). At the Si and Ge of a channel, its barriers counted from H₂ in the gas were on average 0.33 eV too low (21%), and its energies to free an H atom 0.48 eV too high (18%). Some of the measured barriers count from H₂ dissolved in the oxide, which could move that first error by 0.1 eV (6%) either way. Those are all in Si, SiGe, SiC or SiO₂, and no other material's, passivant's or step's energy was checked. In 162 cases drawn at random, a wider search from another seed found a top over 0.1 eV lower in r²SCAN for 11, by up to 1.05 eV (65% of its barrier). In 124 cases, VASP's r²SCAN barrier on the same structures differed by 0.01 eV on average (0.9%).", "notes": ["In HSE06 and r²SCAN the H that is given off ends bonded to P96, and not as a free atom.", "In r²SCAN another route's start, with the reactants placed otherwise, lies 0.08 eV under this one's, so the barrier from there is that much higher.", "In r²SCAN another route's end, with the products placed otherwise, lies 0.40 eV under this one's, so the barrier from there is that much higher.", "The two paths differ in whether Al130–O182 changes, so some of the functionals' spread may come from that.", "In HSE06, HISS, r²SCAN, r²SCAN+rVV10 and RPBE the start has an electron in the stack's own bands, or on atoms further from the site. Its energy then may depend on this thin cell, so no barrier or reaction energy uses it.", "In HSE06, HISS, LC-ωPBE, r²SCAN, r²SCAN+rVV10 and RPBE the top has spin or a change of bonds elsewhere in the stack. Its energy then depends on this thin cell, so no barrier or reaction energy uses it.", "In HSE06, HISS, LC-ωPBE, r²SCAN, r²SCAN+rVV10 and RPBE the end has spin or a change of bonds elsewhere in the stack. Its energy then depends on this thin cell, so no barrier or reaction energy uses it.", "In LC-ωPBE the start has spin or a change of bonds elsewhere in the stack. Its energy then depends on this thin cell, so no barrier or reaction energy uses it."], "conventions": "The reaction energy is the end's less the start's. Each is this route's own local minimum, with the reactants or the products side by side, and their lowest form can lie well under it. Atoms keep their numbers in the clean stack, but for added ones and the site's own H, which follow those, and z runs across the layers. Each near atom is given in one periodic image, so a bond may cross the cell's edge. An IAO charge is an atom's charge in our DFT code's intrinsic atomic orbitals.", "bonds_in_HSE06": {"broken": ["In83–P96", "O263–H265"], "formed": ["P96–H265", "Al130–O182"]}, "paths": {"HSE06": {"distance_along_it_angstrom": [0.0, 0.75, 1.52, 2.3, 3.06, 3.76, 4.51], "uncorrected_energy_eV": [0.0, 0.04, 0.16, 0.7, 1.18, 0.96, 0.93], "lengths_angstrom": {"In83–P96": [2.6, 2.61, 2.61, 3.17, 3.74, 3.58, 3.53], "P96–H265": [4.24, 3.9, 3.36, 2.5, 1.62, 1.43, 1.43], "In102–O263": [2.21, 2.22, 2.25, 2.23, 2.1, 2.03, 2.02], "Al130–O182": [2.41, 2.28, 2.14, 2.08, 2.03, 2.02, 2.04], "O263–H265": [0.96, 0.96, 0.96, 0.98, 1.38, 2.07, 2.19]}}, "r²SCAN": {"distance_along_it_angstrom": [0.0, 0.81, 1.52, 2.48, 3.18, 4.1, 4.94], "uncorrected_energy_eV": [0.0, 0.03, 0.1, 0.67, 1.06, 0.86, 0.83], "lengths_angstrom": {"In83–P96": [2.61, 2.61, 2.61, 3.18, 3.7, 3.53, 3.46], "P96–H265": [4.19, 3.96, 3.46, 2.44, 1.62, 1.43, 1.42], "In102–O263": [2.23, 2.24, 2.26, 2.25, 2.11, 2.04, 2.06], "O263–H265": [0.97, 0.97, 0.97, 0.99, 1.39, 2.17, 2.41]}}}, "hydrogen's_vibrations_in_r²SCAN": {"moving_atoms_with_all_others_held": ["H265"], "harmonic_modes_per_cm": {"start": [549, 1019, 3595], "top": ["793i", 986, 1141], "end": [603, 657, 2284]}, "zero_point_energy_to_add_eV": {"barrier": {"H": -0.188, "D": -0.133}, "reverse_barrier": {"H": -0.088, "D": -0.062}, "reaction_energy": {"H": -0.1, "D": -0.071}}}, "electrons_in_HSE06": {"gap of InP, eV": 1.32, "start": {"iao_charges": {"O263": -0.69, "H264": 0.37, "H265": 0.4, "In102": 0.79}, "hirshfeld_spins": {"In99": 0.09, "In101": 0.06, "In104": 0.04, "In102": 0.03}}, "top": {"iao_charges": {"O263": -0.76, "H264": 0.38, "H265": 0.19, "In102": 0.83}, "hirshfeld_spins": {"In83": 0.4, "P80": 0.09, "P96": 0.07, "P91": 0.06}}, "end": {"iao_charges": {"O263": -0.84, "H264": 0.36, "H265": 0.06, "In102": 0.85}, "hirshfeld_spins": {"In83": 0.41, "P80": 0.09, "P75": 0.07, "P96": 0.07}}}, "ends_in_HSE06": {"start": [{"atom": "O263", "bonds_angstrom": {"H265": 0.964, "H264": 1.052, "In102": 2.208}, "bond_angles_degrees": [105.7, 107.2, 110.1]}, {"atom": "H264", "bonds_angstrom": {"O263": 1.052}}, {"atom": "H265", "bonds_angstrom": {"O263": 0.964}}, {"atom": "In102", "bonds_angstrom": {"O108": 2.103, "O263": 2.208, "P94": 2.524, "P93": 2.559}, "bond_angles_degrees": [90.4, 96.2, 105.2, 114.8, 121.6, 127.7]}], "end": [{"atom": "O263", "bonds_angstrom": {"H264": 0.963, "In102": 2.025}, "bond_angles_degrees": [107.6]}, {"atom": "H264", "bonds_angstrom": {"O263": 0.963}}, {"atom": "H265", "bonds_angstrom": {"P96": 1.427}}, {"atom": "In102", "bonds_angstrom": {"O263": 2.025, "O108": 2.133, "P94": 2.538, "P93": 2.591}, "bond_angles_degrees": [95.4, 103.6, 109.5, 111.7, 116.4, 120.8]}]}, "near_atoms_in_HSE06_angstrom": {"start": {"H265": [-1.05, -0.58, 1.0], "O263": [-0.41, -1.3, 1.03], "P96": [1.08, 1.84, -1.75], "H264": [-0.58, -1.79, 1.95], "In102": [-0.84, -2.76, -0.57], "In99": [2.82, 0.55, -0.04], "P93": [-2.07, -0.96, -1.91], "In103": [-3.2, 0.89, -0.54], "In88": [-0.46, 0.51, -3.35], "O106": [-2.11, 2.48, 0.13], "In104": [-0.6, 3.5, -0.96], "O111": [3.11, -1.03, 1.44], "O115": [-3.3, 0.17, 1.49], "O182": [-0.74, -2.58, 3.12], "O155": [1.53, -0.74, 3.95], "Al147": [0.94, -2.4, 3.72], "O231": [2.05, -3.18, 2.56], "P94": [1.02, -3.93, -1.82], "Al170": [-3.22, 1.09, 3.06], "O108": [-1.67, -4.23, 0.68], "O229": [-2.53, -0.19, 4.09], "Al130": [-2.97, -1.91, 3.73], "Al241": [-1.44, -4.2, 2.49], "Al248": [-4.8, -0.81, 1.51], "In83": [2.33, 3.44, -3.38], "O167": [-3.15, -3.39, 2.68], "O256": [0.12, -5.2, 2.86], "In101": [-3.39, -5.33, -0.03]}, "top, those over 0.1 Å from the start": {"H265": [0.0, 0.0, 0.0], "O263": [-0.09, -1.19, 0.69], "P96": [0.61, 1.09, -1.03], "H264": [-0.52, -1.18, 1.55], "In99": [2.98, 0.35, -0.25], "P93": [-2.18, -1.1, -1.91], "In103": [-3.15, 0.81, -0.51], "In88": [-0.47, 0.32, -3.25], "O106": [-2.24, 2.51, 0.12], "In104": [-0.51, 3.34, -0.81], "O182": [-0.88, -2.5, 3.16], "O155": [1.5, -0.67, 3.87], "Al147": [0.86, -2.32, 3.65], "Al130": [-2.77, -1.94, 3.65]}, "end, those over 0.1 Å from the start": {"H265": [-0.13, 0.6, -0.29], "O263": [-0.01, -1.28, 0.81], "P96": [0.69, 1.33, -1.2], "H264": [-0.44, -1.41, 1.66], "In102": [-0.71, -2.7, -0.45], "In99": [2.93, 0.47, 0.01], "P93": [-2.11, -1.07, -1.9], "In103": [-3.12, 0.82, -0.51], "In88": [-0.49, 0.37, -3.31], "O106": [-2.22, 2.53, 0.11], "O182": [-0.88, -2.56, 3.21], "Al130": [-2.77, -1.96, 3.67], "In83": [2.32, 3.52, -3.44]}}, "other_routes_in_r²SCAN": ["Its top lies 0.20 eV over the given one's."], "run_times": ["r²SCAN relaxation in our DFT code (262 atoms): 101 s on 16 vCPUs (AMD EPYC).", "r²SCAN single point with a search for lower states in our DFT code, 5 runs (261 to 264 atoms): 168 to 743 s each on 16 vCPUs (AMD EPYC, AMD EPYC 9755, Intel Xeon).", "sketches of the reaction's routes from a model of springs: 5 s on 2 vCPUs (AMD EPYC).", "searches for saddles and their ends with a learned potential, and not DFT (264 atoms): 142 s on one shared H100.", "r²SCAN single point in our DFT code, 4 runs (264 atoms): 149 to 189 s each on 16 vCPUs (AMD EPYC 9755, Intel Xeon, Intel Xeon 6975P-C).", "r²SCAN relaxation of a reaction's end in our DFT code, 9 runs (261 to 264 atoms): 377 to 759 s each on 16 vCPUs (AMD EPYC, Intel Xeon).", "r²SCAN elastic band in our DFT code, 2 runs (264 atoms): 2,351 to 2,433 s each on 32 vCPUs (AMD EPYC, Intel Xeon).", "HSE06 relaxation in our DFT code (262 atoms): 233 s on 32 vCPUs (AMD EPYC).", "HSE06 single point with a search for lower states in our DFT code (262 atoms): 54 s on one H200.", "HSE06 relaxation of a reaction's end in our DFT code, 2 runs (264 atoms): 2,125 to 2,441 s each on 32 vCPUs (Intel Xeon).", "HSE06 elastic band in our DFT code (264 atoms): 306 s on one H100.", "HSE06 single point with a search for lower states in our DFT code, 4 runs (261 to 264 atoms): 50 to 84 s each on one H100.", "HSE06 relaxation of a reaction's end in our DFT code (261 atoms): 27 s on one H100.", "HISS single point with a search for lower states in our DFT code, 4 runs (261 to 264 atoms): 60 to 115 s each on one H100.", "HISS single point with a search for lower states in our DFT code (262 atoms): 61 s on one H200.", "RPBE single point with a search for lower states in our DFT code, 5 runs (261 to 264 atoms): 147 to 615 s each on 16 vCPUs (AMD EPYC, Intel Xeon).", "r²SCAN+rVV10 single point with a search for lower states in our DFT code, 5 runs (261 to 264 atoms): 317 to 879 s each on 16 vCPUs (Intel Xeon).", "LC-ωPBE single point with a search for lower states in our DFT code, 5 runs (261 to 264 atoms): 102 to 238 s each on one H100.", "r²SCAN displacements of hydrogen in our DFT code, 3 runs (264 atoms): 476 to 1,697 s each on 16 vCPUs (AMD EPYC, Intel Xeon)."]}